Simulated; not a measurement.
{"formula": "CdZn4Te4Se", "space_group": "Imm2", "property": "point defect", "of": {"defect": "Al on Zn's site", "site": ["Zn", "4d", 0, 0.4032, 0.0313]}, "method": {"name": "HSE06 supercell at one k-point, with the atoms held where r²SCAN+rVV10 left them after a search in PBEsol, and corrected for its size", "program": "VASP 6.6.1, with our DFT code for the band gap and the permittivities, and pydefect 0.10.1 for the correction"}, "notes": ["Only the nearest neighbours are listed, so longer bonds may be left out.", "A shallow level's depth isn't the hybrid's own, since the model takes its mass and permittivity from the study in r²SCAN.", "The remaining notes are on the crystal's structure and ground state.", "The gap in r²SCAN+rVV10 is typically 20 to 30% too narrow, by our tests.", "With spin–orbit coupling a gap in r²SCAN+rVV10 is usually too narrow, so it needn't be nearer the real one than the gap without."], "values": {"host_band_gap_eV": 2.03, "stable_charges": [1, 0], "transition_levels": [{"charges": "+1/0", "above_valence_band_eV": 2.01, "below_conduction_band_eV": 0.02, "kind": "shallow donor"}]}, "structure": {"cell": {"a": 4.304, "b": 21.417, "c": 6.097}, "sites": [["Cd", "2a", 0, 0, 0], ["Zn", "4d", 0, 0.2029, 0.0334], ["Zn", "4d", 0, 0.4032, 0.0313], ["Te", "4d", 0, 0.1029, 0.2845], ["Te", "4d", 0, 0.3027, 0.2844], ["Se", "2b", 0, 0.5, 0.2459]], "relaxed_in": "r²SCAN+rVV10", "starting_structure": "a calculated one, made by putting other elements into a structure from the Materials Project or the Crystallography Open Database and relaxing it with the learned potential PET-OMat"}, "ground_state": {"method": "r²SCAN+rVV10", "program": "our DFT code", "energy_above_hull_meV_per_atom": 13, "magnetic_order": "none"}, "notes_on_the_results": {"notes": ["Charges from +1 to −1 were calculated, in a supercell of 50 atoms whose images lie 10.5 Å apart. There, at one mean-value k-point, away from Γ, VASP relaxed 13 defect structures with PBEsol, and then, with r²SCAN+rVV10, the best at each charge that the defect held. A relaxation stops, often at its first step in the second functional, once it is predicted to gain under 4 meV more in the first or 8 meV in the second, and that gain is counted. One that runs out of steps may have up to 50 meV left. The size correction (after Kumagai and Oba) uses a static permittivity of 10.3. Of two sites it is on the one that is lowest at a charge of +1, by 0.08 eV in PBEsol. Its other charges were started only there, and on another site its levels may differ.", "VASP then ran HSE06 on three of the defect's structures and on the perfect cell, with the atoms held. Those are the states that were stable in r²SCAN or might become so, and the hybrid hasn't tested any other charge. The valence-band top is the perfect cell's highest level, moved by r²SCAN's step from its k-point to the true top, and the gap of 2.0 eV is HSE06's by our DFT code. These values leave out spin–orbit coupling, which narrows the ground state's gap by 0.23 eV.", "As the Fermi level rises through the gap, the defect's charge goes from +1 to 0. (+1/0) is shallow: no deeper state of its electron was found, and a hydrogen-like model with a calculated band mass of 0.12 free-electron masses binds it by roughly 0.016 eV. No negative state was found to be stable in the gap (though the crossing (+1/−1) lies only 0.24 eV inside the conduction band).", "Counting from the valence-band top, the study from r²SCAN+rVV10's energies, in the same gap, has (+1/0) shallow, about 0.016 eV from the conduction-band bottom by a hydrogen-like model.", "At a charge of +1, it has 1 Se at 2.42 Å and 3 Te at 2.65 Å, where Zn had 1 Se at 2.45 Å and 3 Te at 2.64 Å."], "on_the_method": {"known_error": "Twenty donors' levels were 0.13 eV from measured ones on average, but the eight deeper than 0.1 eV were 0.3 off and the worst 1.2."}}, "run_times": {"this_property": ["Our DFT code, r²SCAN single point, 2 runs (10 atoms): 8 s (36 k-points) and 19 s (200 k-points) on 4 vCPUs (AMD EPYC 9R45).", "Our DFT code, r²SCAN single point with band energies, 2 runs (10 atoms, 36 k-points): 14 s (bands at 4 k-points) and 42 s (bands at 60 k-points) on 4 vCPUs (Intel Xeon).", "Our DFT code, HSE06 single point (10 atoms, 48 k-points): 87 s on 16 vCPUs (AMD EPYC).", "Our DFT code, r²SCAN single point with band energies (10 atoms, 100 k-points, bands at 4 k-points): 13 s on 4 vCPUs (AMD EPYC).", "Our DFT code, r²SCAN DFPT Γ-point phonons, permittivity and Born charges with their ground state (10 atoms, 64 k-points, 432-point k-mesh for the density and further k-points of its own for the field's response): 2.0 min on 16 vCPUs (AMD EPYC).", "pydefect, finite-size charge corrections, 18 runs: 2 to 3 s each on 4 vCPUs, summing to 44 s.", "Its runs, timed or not, include those on the perfect crystal, and the semilocal search for the defect's structures."]}}